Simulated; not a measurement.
{"material": "MoSi₂ on O-terminated diamond(111)", "family": "contacts to diamond", "design": {"semiconductor": "diamond", "face": "(111)", "contact": "MoSi2", "termination": "O"}, "name": "MoSi₂ on O-terminated diamond(111)", "semiconductor": "diamond", "semiconductor_face": "(111)", "contact": "MoSi2", "contact_structure": "MoSi₂ type", "contact_space_group": "I4/mmm", "spin": "none, so any magnetic order is left out", "terminating_element": "O", "segregated_element": null, "method": "Periodic cells of alternating semiconductor and contact, each with two interfaces and its own orientation of the contact, which takes the strain. The learned potential PET-MAD chose each cell's endings and arrangement. Our DFT code then relaxed all but the semiconductor's middle in r²SCAN (PAW, 480 eV). A barrier joins r²SCAN's Fermi level to the bulk's HSE06 band edges through the electrostatic potential in that middle, with spin–orbit coupling in the valence edge. It and the interface energy are means of the cell's two interfaces. The interface energy is against the bulk semiconductor and the strained contact, whose strain energy is the learned potential's, at the chemical potentials given, which are in the middle of any range that is left free, and against the pure element for any added atoms. That with no reservoir has each cell at the potentials that favour it least, of those that the two crystals allow. A relaxation has settled once its forces are under 0.12 eV/Å and the next step promises under 0.03 eV, or once they are under 0.35 eV/Å and two steps have gained under 0.03 eV.", "check_against_measurements": {"summary": "This method failed its comparison with measurements on such contacts. Against published hole barriers of 38 contacts on bare or terminated diamond, it was 0.62 eV off (root mean square), and 0.31 eV too high on average. The difference between two contacts or terminations was 0.66 eV off, which ties with the 0.67 eV of predicting none. Compounds and interface energies are unchecked. That comparison came before terminated faces were made to keep their order, and a rerun of most of those cases was no better. The calculated gap is 5.30 eV, against a measured 5.47 (as quoted by Baumann and Nemanich, Journal of Applied Physics 83, 2072, 1998). So these values are this method's, and aren't known to be a real contact's.", "properties": {}}, "notes": ["the interface energy includes the added atoms' binding, against their own gas or crystal, so it can be negative", "every interface is clean and at 0 K; the search lets the outer 3 to 4 Å of each crystal mix, which for a reactive metal can take up most or all of the contact, as that may be only 11 Å thick", "the search is short and can miss the lowest arrangement, and the barriers have no image lowering or band bending", "the k-mesh is shifted to leave out the zone's centre, so states at a band's very edge aren't sampled; a negative barrier means that the Fermi level lies in the band, and its size is rough", "VASP supplied the band edges' small steps from the k-mesh to the true extrema, and the spin–orbit shift", "each face has one terminating atom for each of its outer atoms, and the search favoured arrangements that keep that layer on it under the contact"], "electron_barrier_eV": 2.63, "hole_barrier_eV": 2.67, "hse06_band_gap_eV": 5.3, "interface_energy_J_per_m2": -4.31, "interface_energy_with_no_reservoir_J_per_m2": -3.89, "values_are": "means over the cells", "cells_without_a_result": 0, "barrier_standard_error_eV": 0.33, "barrier_standard_error_is": "from these cells' scatter", "chemical_potentials_against_the_elements_eV": {"C": 0.0, "Mo": -0.71, "Si": -0.35}, "cells": [{"contact_face": "(101)", "contact_strains_percent": [5.1, -3.5], "area_angstrom2": 27.4, "formula": "C110Mo8O10Si20", "electron_barrier_eV": 2.64, "hole_barrier_eV": 2.65, "interface_energy_J_per_m2": -4.51, "k_mesh": [6, 4, 1], "largest_force_eV_per_angstrom": 0.203, "relaxation_settled": true, "thickest_mixed_layer_angstrom": 0.0, "contact_atoms": 28, "contact_atoms_over_3.6_angstrom_from_the_semiconductors": 24, "structure_from_the_learned_potential": {"lattice_angstrom": [[0.0, 4.361, 0.0], [-6.294, -2.18, 0.0], [1.245, 0.151, 39.391]], "species": ["Si", "Si", "Mo", "Mo", "Si", "Si", "Si", "Si", "O", "O", "O", "O", "O", "C", "C", "C", "C", "C", "C", "C", "C", "C", "C", "C", "C", "C", "C", "C", "C", "C", "C", "C", "C", "C", "C", "C", "C", "C", "C", "C", "C", "C", "C", "C", "C", "C", "C", "C", "C", "C", "C", "C", "C", "C", "C", "C", "C", "C", "C", "C", "C", "C", "C", "C", "C", "C", "C", "C", "C", "C", "C", "C", "C", "C", "C", "C", "C", "C", "C", "C", "C", "C", "C", "C", "C", "C", "C", "C", "C", "C", "C", "C", "C", "C", "C", "C", "C", "C", "C", "C", "C", "C", "C", "C", "C", "C", "C", "C", "C", "C", "C", "C", "C", "C", "C", "C", "C", "C", "C", "C", "C", "C", "C", "O", "O", "O", "O", "O", "Si", "Si", "Si", "Si", "Mo", "Mo", "Si", "Si", "Si", "Si", "Mo", "Mo", "Si", "Si", "Si", "Si", "Mo", "Mo", "Si", "Si"], "cartesian_positions_angstrom": [[-6.291, -0.445, -16.307], [-3.161, 2.831, -16.302], [-0.929, 3.879, -15.274], [-4.054, 0.632, -15.264], [-1.854, 1.66, -14.565], [-5.041, -1.592, -14.517], [-1.124, 3.614, -12.8], [-3.912, 0.765, -12.8], [-2.526, -0.009, -11.989], [-1.246, 2.204, -11.952], [-3.76, 2.161, -11.944], [-6.294, -2.145, -11.926], [-5.033, -0.02, -11.926], [-1.258, 2.191, -10.538], [-3.779, 2.174, -10.536], [-6.295, 2.187, -10.524], [-5.034, 0.0, -10.525], [-2.517, -0.001, -10.51], [-1.258, 0.735, -10.02], [-5.035, -1.453, -10.017], [-2.52, 2.904, -10.018], [-6.294, 0.729, -10.009], [-3.778, 0.727, -10.004], [-1.261, 0.731, -8.475], [0.0, 2.908, -8.472], [-5.036, -1.456, -8.473], [-2.518, 2.905, -8.475], [-3.775, 0.724, -8.468], [-1.261, 3.636, -7.96], [-0.002, 1.455, -7.96], [-5.035, 1.452, -7.956], [-2.518, 1.452, -7.958], [-3.775, -0.729, -7.957], [-0.001, 1.451, -6.419], [-5.036, 1.452, -6.416], [-1.258, 3.634, -6.418], [-2.518, 1.453, -6.417], [-3.775, -0.731, -6.416], [-5.035, -0.003, -5.906], [0.0, -0.001, -5.905], [-2.517, -0.002, -5.905], [-1.258, 2.181, -5.906], [-3.778, 2.178, -5.902], [-5.034, -0.001, -4.366], [-6.294, 2.181, -4.367], [-2.515, 0.001, -4.366], [-3.777, 2.178, -4.366], [-1.257, 2.18, -4.368], [-5.034, -1.455, -3.853], [-2.518, 2.906, -3.856], [-3.774, 0.726, -3.852], [0.001, 2.908, -3.854], [-1.258, 0.728, -3.853], [-5.036, -1.454, -2.313], [-2.518, 2.907, -2.313], [-3.777, 0.727, -2.313], [0.0, 2.907, -2.313], [-1.259, 0.727, -2.313], [-3.777, -0.727, -1.799], [-1.259, 3.634, -1.799], [-2.518, 1.454, -1.799], [-5.036, 1.454, -1.799], [0.0, 1.454, -1.799], [-3.777, -0.727, -0.257], [-1.259, 3.634, -0.257], [-2.518, 1.454, -0.257], [-5.036, 1.454, -0.257], [0.0, 1.454, -0.257], [-2.518, 0.0, 0.257], [0.0, 4.361, 0.257], [-1.259, 2.18, 0.257], [-3.777, 2.18, 0.257], [-5.036, 0.0, 0.257], [-2.518, 0.0, 1.799], [0.0, 4.361, 1.799], [-1.259, 2.18, 1.799], [-3.777, 2.18, 1.799], [-5.036, 0.0, 1.799], [-1.259, 0.727, 2.313], [-5.036, -1.454, 2.313], [0.0, 2.907, 2.313], [-2.518, 2.907, 2.313], [-3.777, 0.727, 2.313], [-1.256, 0.724, 3.854], [-5.036, -1.458, 3.855], [0.001, 2.903, 3.853], [-2.518, 2.906, 3.853], [-3.776, 0.72, 3.853], [-2.518, 1.45, 4.365], [-3.778, -0.732, 4.367], [-6.293, -0.729, 4.366], [-1.258, 3.63, 4.365], [-5.035, 1.448, 4.366], [0.002, 1.451, 5.905], [-5.036, 1.452, 5.906], [-2.517, 1.45, 5.905], [-3.778, -0.728, 5.903], [-1.261, 3.632, 5.902], [-1.258, 2.179, 6.416], [-3.776, 2.18, 6.415], [-6.297, -2.184, 6.417], [-2.519, -0.004, 6.415], [-5.035, 0.0, 6.419], [-1.258, 2.181, 7.956], [-3.776, 2.18, 7.957], [0.001, -0.001, 7.958], [-2.518, 0.001, 7.955], [-5.034, 0.001, 7.96], [0.0, 2.908, 8.474], [-1.261, 0.727, 8.467], [-3.773, 0.725, 8.474], [-2.517, 2.907, 8.471], [-5.036, -1.453, 8.47], [-1.254, 0.727, 10.004], [-5.036, -1.456, 10.007], [0.005, 2.91, 10.017], [-3.774, 0.72, 10.018], [-2.512, 2.914, 10.015], [-2.514, 1.458, 10.506], [-5.029, 1.449, 10.526], [-0.001, 1.457, 10.524], [-1.253, 3.641, 10.536], [-3.776, -0.737, 10.533], [-5.028, 1.419, 11.929], [0.003, 1.477, 11.926], [-1.27, 3.65, 11.947], [-3.769, -0.75, 11.947], [-2.506, 1.459, 11.986], [-3.902, 2.206, 12.797], [-1.116, 0.687, 12.796], [0.02, 3.032, 14.514], [-3.166, -0.223, 14.564], [-0.969, 0.806, 15.259], [-4.093, 1.918, 15.27], [-1.858, 2.966, 16.298], [-5.022, -0.299, 16.303], [-5.919, 1.892, 17.215], [-2.771, 0.8, 17.22], [-3.691, 2.972, 18.22], [-0.542, 1.882, 18.222], [-4.597, 0.788, 19.21], [-1.449, -0.303, 19.21], [-5.472, -1.382, 20.175], [-2.326, 1.888, 20.176], [-3.241, -0.298, 21.161], [-0.092, 2.972, 21.163], [-4.15, 1.876, 22.17], [-1.004, 0.786, 22.165]]}, "structure_relaxed_in_r2scan": {"lattice_angstrom": [[0.0, 4.361, 0.0], [-6.294, -2.18, 0.0], [1.291, 0.203, 39.399]], "species": ["Si", "Si", "Mo", "Mo", "Si", "Si", "Si", "Si", "O", "O", "O", "O", "O", "C", "C", "C", "C", "C", "C", "C", "C", "C", "C", "C", "C", "C", "C", "C", "C", "C", "C", "C", "C", "C", "C", "C", "C", "C", "C", "C", "C", "C", "C", "C", "C", "C", "C", "C", "C", "C", "C", "C", "C", "C", "C", "C", "C", "C", "C", "C", "C", "C", "C", "C", "C", "C", "C", "C", "C", "C", "C", "C", "C", "C", "C", "C", "C", "C", "C", "C", "C", "C", "C", "C", "C", "C", "C", "C", "C", "C", "C", "C", "C", "C", "C", "C", "C", "C", "C", "C", "C", "C", "C", "C", "C", "C", "C", "C", "C", "C", "C", "C", "C", "C", "C", "C", "C", "C", "C", "C", "C", "C", "C", "O", "O", "O", "O", "O", "Si", "Si", "Si", "Si", "Mo", "Mo", "Si", "Si", "Si", "Si", "Mo", "Mo", "Si", "Si", "Si", "Si", "Mo", "Mo", "Si", "Si"], "cartesian_positions_angstrom": [[-6.322, -0.465, -16.305], [-3.172, 2.807, -16.302], [-0.943, 3.85, -15.275], [-4.066, 0.596, -15.251], [-1.852, 1.623, -14.574], [-5.044, -1.628, -14.56], [-1.135, 3.627, -12.819], [-3.912, 0.748, -12.82], [-2.527, -0.005, -11.993], [-1.256, 2.22, -11.947], [-3.764, 2.149, -11.952], [-6.297, -2.152, -11.923], [-5.031, -0.022, -11.916], [-1.254, 2.194, -10.546], [-3.778, 2.169, -10.553], [-6.294, 2.183, -10.534], [-5.033, -0.004, -10.528], [-2.516, -0.003, -10.521], [-1.258, 0.735, -10.033], [-5.034, -1.459, -10.026], [-2.521, 2.904, -10.03], [-6.291, 0.729, -10.013], [-3.774, 0.725, -10.016], [-1.259, 0.732, -8.484], [-0.001, 2.91, -8.478], [-5.034, -1.459, -8.481], [-2.522, 2.906, -8.483], [-3.772, 0.723, -8.478], [-1.263, 3.636, -7.969], [0.003, 1.456, -7.969], [-5.032, 1.449, -7.964], [-2.517, 1.452, -7.965], [-3.777, -0.728, -7.964], [0.002, 1.454, -6.427], [-5.038, 1.454, -6.424], [-1.259, 3.636, -6.425], [-2.515, 1.453, -6.423], [-3.778, -0.732, -6.424], [-5.033, -0.0, -5.91], [-0.0, 0.002, -5.909], [-2.52, -0.002, -5.91], [-1.256, 2.181, -5.91], [-3.777, 2.177, -5.91], [-5.035, 0.001, -4.368], [-6.295, 2.18, -4.368], [-2.517, -0.002, -4.369], [-3.776, 2.18, -4.37], [-1.258, 2.182, -4.368], [-5.034, -1.454, -3.855], [-2.518, 2.906, -3.854], [-3.775, 0.728, -3.854], [0.001, 2.908, -3.854], [-1.26, 0.727, -3.854], [-5.036, -1.454, -2.313], [-2.518, 2.907, -2.313], [-3.777, 0.727, -2.313], [0.0, 2.907, -2.313], [-1.259, 0.727, -2.313], [-3.777, -0.727, -1.799], [-1.259, 3.634, -1.799], [-2.518, 1.454, -1.799], [-5.036, 1.454, -1.799], [0.0, 1.454, -1.799], [-3.777, -0.727, -0.257], [-1.259, 3.634, -0.257], [-2.518, 1.454, -0.257], [-5.036, 1.454, -0.257], [0.0, 1.454, -0.257], [-2.518, 0.0, 0.257], [0.0, 4.361, 0.257], [-1.259, 2.18, 0.257], [-3.777, 2.18, 0.257], [-5.036, 0.0, 0.257], [-2.518, 0.0, 1.799], [0.0, 4.361, 1.799], [-1.259, 2.18, 1.799], [-3.777, 2.18, 1.799], [-5.036, 0.0, 1.799], [-1.259, 0.727, 2.313], [-5.036, -1.454, 2.313], [0.0, 2.907, 2.313], [-2.518, 2.907, 2.313], [-3.777, 0.727, 2.313], [-1.26, 0.724, 3.854], [-5.034, -1.456, 3.854], [-0.002, 2.906, 3.855], [-2.518, 2.904, 3.855], [-3.778, 0.726, 3.854], [-2.518, 1.45, 4.368], [-3.776, -0.728, 4.368], [-6.294, -0.729, 4.366], [-1.261, 3.633, 4.37], [-5.036, 1.452, 4.369], [-0.004, 1.453, 5.908], [-5.039, 1.454, 5.911], [-2.52, 1.454, 5.91], [-3.778, -0.728, 5.91], [-1.262, 3.631, 5.91], [-1.261, 2.179, 6.427], [-3.778, 2.179, 6.426], [-6.299, -2.18, 6.424], [-2.519, -0.0, 6.424], [-5.038, -0.0, 6.424], [-1.262, 2.18, 7.966], [-3.779, 2.18, 7.969], [-0.002, 0.001, 7.965], [-2.521, -0.001, 7.966], [-5.041, 0.0, 7.967], [-0.006, 2.91, 8.484], [-1.264, 0.728, 8.476], [-3.778, 0.723, 8.484], [-2.518, 2.907, 8.484], [-5.039, -1.453, 8.483], [-1.26, 0.726, 10.014], [-5.04, -1.455, 10.018], [-0.003, 2.909, 10.028], [-3.781, 0.718, 10.034], [-2.517, 2.909, 10.032], [-2.519, 1.453, 10.518], [-5.038, 1.45, 10.537], [-0.005, 1.455, 10.533], [-1.258, 3.644, 10.553], [-3.782, -0.741, 10.55], [-5.036, 1.425, 11.926], [-0.005, 1.472, 11.921], [-1.271, 3.664, 11.952], [-3.783, -0.764, 11.951], [-2.513, 1.455, 11.991], [-3.903, 2.187, 12.82], [-1.127, 0.703, 12.822], [0.002, 3.075, 14.562], [-3.189, -0.175, 14.575], [-0.976, 0.851, 15.252], [-4.099, 1.958, 15.276], [-1.87, 3.0, 16.303], [-5.014, -0.27, 16.306], [-5.912, 1.926, 17.212], [-2.765, 0.846, 17.225], [-3.679, 3.015, 18.229], [-0.528, 1.916, 18.216], [-4.594, 0.818, 19.22], [-1.447, -0.276, 19.214], [-5.452, -1.351, 20.18], [-2.305, 1.924, 20.186], [-3.224, -0.268, 21.182], [-0.073, 2.994, 21.17], [-4.134, 1.902, 22.189], [-0.987, 0.802, 22.175]]}}, {"contact_face": "(101)", "contact_strains_percent": [5.1, -3.5], "area_angstrom2": 27.4, "formula": "C100Mo8O10Si20", "electron_barrier_eV": 2.68, "hole_barrier_eV": 2.62, "interface_energy_J_per_m2": -4.53, "k_mesh": [6, 4, 1], "largest_force_eV_per_angstrom": 0.086, "relaxation_settled": true, "thickest_mixed_layer_angstrom": 0.0, "contact_atoms": 28, "contact_atoms_over_3.6_angstrom_from_the_semiconductors": 24, "structure_from_the_learned_potential": {"lattice_angstrom": [[0.0, 4.361, 0.0], [-6.294, -2.18, 0.0], [-1.906, 0.905, 37.331]], "species": ["Si", "Si", "Mo", "Mo", "Si", "Si", "Si", "Si", "O", "O", "O", "O", "O", "C", "C", "C", "C", "C", "C", "C", "C", "C", "C", "C", "C", "C", "C", "C", "C", "C", "C", "C", "C", "C", "C", "C", "C", "C", "C", "C", "C", "C", "C", "C", "C", "C", "C", "C", "C", "C", "C", "C", "C", "C", "C", "C", "C", "C", "C", "C", "C", "C", "C", "C", "C", "C", "C", "C", "C", "C", "C", "C", "C", "C", "C", "C", "C", "C", "C", "C", "C", "C", "C", "C", "C", "C", "C", "C", "C", "C", "C", "C", "C", "C", "C", "C", "C", "C", "C", "C", "C", "C", "C", "C", "C", "C", "C", "C", "C", "C", "C", "C", "C", "O", "O", "O", "O", "O", "Si", "Si", "Si", "Si", "Mo", "Mo", "Si", "Si", "Si", "Si", "Mo", "Mo", "Si", "Si", "Si", "Si", "Mo", "Mo", "Si", "Si"], "cartesian_positions_angstrom": [[0.019, 2.628, -16.296], [-3.108, -0.649, -16.291], [-5.348, -1.699, -15.263], [-2.221, 1.55, -15.254], [-4.418, 0.521, -14.556], [-1.233, 3.776, -14.502], [-2.378, 1.408, -12.79], [-5.164, -1.438, -12.789], [-3.774, 2.172, -11.985], [-2.513, 0.006, -11.943], [-5.029, -0.034, -11.945], [-1.248, 2.189, -11.927], [0.008, 4.314, -11.924], [-2.51, -0.002, -10.533], [-5.036, -0.019, -10.535], [-1.252, 2.172, -10.525], [0.009, -0.015, -10.526], [-3.773, 2.172, -10.508], [-3.777, 0.713, -10.018], [-2.512, 2.901, -10.013], [0.004, 2.896, -10.012], [-5.033, -1.465, -10.003], [-1.248, 0.716, -10.005], [-6.29, 0.71, -8.47], [-3.777, 0.721, -8.472], [-2.515, 2.895, -8.465], [-5.026, -1.463, -8.466], [-1.254, 0.719, -8.468], [-5.034, 1.443, -7.959], [-1.253, 3.622, -7.958], [-2.515, 1.439, -7.952], [-3.77, -0.735, -7.958], [0.007, 1.44, -7.954], [-5.033, 1.448, -6.421], [-2.518, 1.448, -6.414], [-6.29, -0.732, -6.415], [-3.771, -0.735, -6.418], [-1.257, 3.624, -6.416], [-2.514, -0.006, -5.904], [-6.292, -2.188, -5.903], [-5.028, -0.005, -5.906], [-3.775, 2.173, -5.905], [-1.258, 2.17, -5.904], [-2.518, -0.003, -4.363], [-5.035, -0.004, -4.366], [-6.29, 2.176, -4.361], [-3.774, 2.18, -4.366], [-1.257, 2.18, -4.363], [-5.031, -1.456, -3.851], [-2.517, 2.904, -3.852], [-3.778, 0.726, -3.854], [0.003, 2.902, -3.85], [-1.256, 0.724, -3.854], [-5.036, -1.454, -2.313], [-2.518, 2.907, -2.313], [-3.777, 0.727, -2.313], [0.0, 2.907, -2.313], [-1.259, 0.727, -2.313], [-3.777, -0.727, -1.799], [-1.259, 3.634, -1.799], [-2.518, 1.454, -1.799], [-5.036, 1.454, -1.799], [0.0, 1.454, -1.799], [-3.777, -0.727, -0.257], [-1.259, 3.634, -0.257], [-2.518, 1.454, -0.257], [-5.036, 1.454, -0.257], [0.0, 1.454, -0.257], [-2.518, 0.0, 0.257], [0.0, 4.361, 0.257], [-1.259, 2.18, 0.257], [-3.777, 2.18, 0.257], [-5.036, 0.0, 0.257], [-2.518, 0.0, 1.799], [0.0, 4.361, 1.799], [-1.259, 2.18, 1.799], [-3.777, 2.18, 1.799], [-5.036, 0.0, 1.799], [-1.259, 0.727, 2.313], [-5.036, -1.454, 2.313], [0.0, 2.907, 2.313], [-2.518, 2.907, 2.313], [-3.777, 0.727, 2.313], [-1.26, 0.728, 3.851], [-5.037, -1.462, 3.85], [-0.004, 2.906, 3.85], [-2.52, 2.906, 3.857], [-3.777, 0.721, 3.851], [0.002, 1.452, 4.359], [-1.258, 3.635, 4.365], [-2.52, 1.449, 4.366], [-3.783, -0.73, 4.365], [-5.037, 1.446, 4.362], [-6.293, -0.725, 5.899], [-1.266, 3.633, 5.905], [-2.518, 1.448, 5.91], [-3.784, -0.729, 5.904], [-5.038, 1.452, 5.903], [-3.779, 2.179, 6.419], [-2.524, -0.009, 6.419], [-5.038, 0.002, 6.425], [-1.256, 2.178, 6.421], [-0.007, 0.001, 6.412], [-3.784, 2.178, 7.956], [-6.295, -2.18, 7.951], [-2.523, -0.008, 7.961], [-5.038, 0.001, 7.965], [-1.258, 2.183, 7.968], [-1.264, 0.722, 8.455], [-3.778, 0.722, 8.475], [-5.041, -1.448, 8.473], [-2.524, 2.898, 8.482], [-6.291, 0.734, 8.485], [-3.783, 0.704, 9.878], [-5.052, -1.415, 9.873], [-2.508, 2.891, 9.893], [-6.297, 0.754, 9.898], [-1.264, 0.722, 9.932], [-2.657, 1.492, 10.744], [-6.168, 2.157, 10.747], [-3.793, -0.875, 12.461], [-0.607, 2.377, 12.513], [-2.808, 1.348, 13.206], [-5.976, -1.945, 13.219], [-1.916, 3.551, 14.246], [-5.046, 0.273, 14.251], [-1.005, 1.355, 15.172], [-4.149, 2.443, 15.166], [-3.241, 0.269, 16.174], [-0.091, 3.54, 16.171], [-2.329, 2.456, 17.159], [-5.476, -0.814, 17.16], [-1.454, 0.261, 18.128], [-4.601, 1.351, 18.128], [-3.693, -0.825, 19.11], [-0.548, 2.445, 19.114], [-2.783, 1.364, 20.124], [-5.928, -1.908, 20.117]]}, "structure_relaxed_in_r2scan": {"lattice_angstrom": [[0.0, 4.361, 0.0], [-6.294, -2.18, 0.0], [-1.918, 0.87, 37.351]], "species": ["Si", "Si", "Mo", "Mo", "Si", "Si", "Si", "Si", "O", "O", "O", "O", "O", "C", "C", "C", "C", "C", "C", "C", "C", "C", "C", "C", "C", "C", "C", "C", "C", "C", "C", "C", "C", "C", "C", "C", "C", "C", "C", "C", "C", "C", "C", "C", "C", "C", "C", "C", "C", "C", "C", "C", "C", "C", "C", "C", "C", "C", "C", "C", "C", "C", "C", "C", "C", "C", "C", "C", "C", "C", "C", "C", "C", "C", "C", "C", "C", "C", "C", "C", "C", "C", "C", "C", "C", "C", "C", "C", "C", "C", "C", "C", "C", "C", "C", "C", "C", "C", "C", "C", "C", "C", "C", "C", "C", "C", "C", "C", "C", "C", "C", "C", "C", "O", "O", "O", "O", "O", "Si", "Si", "Si", "Si", "Mo", "Mo", "Si", "Si", "Si", "Si", "Mo", "Mo", "Si", "Si", "Si", "Si", "Mo", "Mo", "Si", "Si"], "cartesian_positions_angstrom": [[0.022, 2.652, -16.312], [-3.121, -0.624, -16.304], [-5.359, -1.664, -15.279], [-2.229, 1.588, -15.251], [-4.447, 0.564, -14.586], [-1.251, 3.811, -14.555], [-2.386, 1.431, -12.82], [-5.164, -1.445, -12.825], [-3.773, 2.186, -11.994], [-2.524, 0.03, -11.948], [-5.035, -0.043, -11.945], [-1.258, 2.195, -11.92], [0.009, 4.331, -11.917], [-2.515, 0.011, -10.55], [-5.04, -0.013, -10.545], [-1.259, 2.179, -10.532], [0.003, -0.006, -10.529], [-3.775, 2.18, -10.521], [-3.78, 0.724, -10.03], [-2.517, 2.914, -10.03], [-0.0, 2.903, -10.022], [-5.034, -1.458, -10.011], [-1.256, 0.725, -10.015], [-6.295, 0.723, -8.479], [-3.78, 0.727, -8.481], [-2.52, 2.91, -8.482], [-5.032, -1.457, -8.473], [-1.258, 0.725, -8.478], [-5.037, 1.451, -7.963], [-1.259, 3.634, -7.965], [-2.519, 1.453, -7.968], [-3.776, -0.726, -7.963], [0.001, 1.451, -7.963], [-5.036, 1.452, -6.422], [-2.518, 1.454, -6.425], [-6.294, -0.728, -6.422], [-3.777, -0.726, -6.422], [-1.26, 3.631, -6.423], [-2.517, 0.0, -5.911], [-6.295, -2.182, -5.91], [-5.036, -0.001, -5.907], [-3.777, 2.18, -5.909], [-1.258, 2.179, -5.909], [-2.518, 0.0, -4.369], [-5.035, -0.001, -4.366], [-6.295, 2.18, -4.369], [-3.777, 2.179, -4.368], [-1.259, 2.18, -4.367], [-5.036, -1.455, -3.854], [-2.518, 2.908, -3.855], [-3.776, 0.726, -3.854], [0.0, 2.907, -3.855], [-1.259, 0.726, -3.854], [-5.036, -1.454, -2.313], [-2.518, 2.907, -2.313], [-3.777, 0.727, -2.313], [0.0, 2.907, -2.313], [-1.259, 0.727, -2.313], [-3.777, -0.727, -1.799], [-1.259, 3.634, -1.799], [-2.518, 1.454, -1.799], [-5.036, 1.454, -1.799], [0.0, 1.454, -1.799], [-3.777, -0.727, -0.257], [-1.259, 3.634, -0.257], [-2.518, 1.454, -0.257], [-5.036, 1.454, -0.257], [0.0, 1.454, -0.257], [-2.518, 0.0, 0.257], [0.0, 4.361, 0.257], [-1.259, 2.18, 0.257], [-3.777, 2.18, 0.257], [-5.036, 0.0, 0.257], [-2.518, 0.0, 1.799], [0.0, 4.361, 1.799], [-1.259, 2.18, 1.799], [-3.777, 2.18, 1.799], [-5.036, 0.0, 1.799], [-1.259, 0.727, 2.313], [-5.036, -1.454, 2.313], [0.0, 2.907, 2.313], [-2.518, 2.907, 2.313], [-3.777, 0.727, 2.313], [-1.258, 0.728, 3.855], [-5.035, -1.454, 3.854], [-0.0, 2.908, 3.854], [-2.519, 2.908, 3.855], [-3.776, 0.728, 3.854], [0.001, 1.455, 4.368], [-1.259, 3.634, 4.367], [-2.517, 1.453, 4.369], [-3.777, -0.725, 4.369], [-5.036, 1.454, 4.367], [-6.294, -0.724, 5.908], [-1.259, 3.633, 5.908], [-2.517, 1.453, 5.912], [-3.776, -0.726, 5.91], [-5.036, 1.454, 5.908], [-3.777, 2.182, 6.422], [-2.515, -0.004, 6.426], [-5.035, 0.003, 6.425], [-1.257, 2.179, 6.427], [-0.003, 0.002, 6.417], [-3.78, 2.181, 7.959], [-6.296, -2.178, 7.956], [-2.519, -0.006, 7.975], [-5.035, 0.003, 7.968], [-1.256, 2.182, 7.977], [-1.26, 0.725, 8.466], [-3.777, 0.727, 8.478], [-5.039, -1.449, 8.474], [-2.522, 2.896, 8.494], [-6.289, 0.738, 8.491], [-3.777, 0.711, 9.865], [-5.044, -1.424, 9.862], [-2.512, 2.878, 9.893], [-6.292, 0.768, 9.891], [-1.261, 0.721, 9.939], [-2.648, 1.475, 10.764], [-6.164, 2.171, 10.77], [-3.78, -0.903, 12.499], [-0.584, 2.343, 12.531], [-2.802, 1.32, 13.195], [-5.966, -1.97, 13.224], [-1.909, 3.532, 14.248], [-5.052, 0.256, 14.257], [-1.011, 1.323, 15.17], [-4.158, 2.422, 15.161], [-3.244, 0.251, 16.167], [-0.102, 3.516, 16.174], [-2.329, 2.444, 17.163], [-5.477, -0.83, 17.168], [-1.471, 0.247, 18.128], [-4.619, 1.335, 18.133], [-3.704, -0.833, 19.129], [-0.552, 2.443, 19.121], [-2.79, 1.357, 20.135], [-5.937, -1.906, 20.126]]}}, {"contact_face": "(101)", "contact_strains_percent": [4.8, 3.2], "area_angstrom2": 43.9, "formula": "C160Mo12O16Si30", "electron_barrier_eV": 3.39, "hole_barrier_eV": 1.9, "interface_energy_J_per_m2": -4.56, "k_mesh": [4, 4, 1], "largest_force_eV_per_angstrom": 0.302, "relaxation_settled": true, "thickest_mixed_layer_angstrom": 0.0, "contact_atoms": 42, "contact_atoms_over_3.6_angstrom_from_the_semiconductors": 36, "structure_from_the_learned_potential": {"lattice_angstrom": [[-1.259, 6.541, 0.0], [-6.294, -2.18, 0.0], [-1.545, -3.003, 37.143]], "species": ["Si", "Si", "Si", "Mo", "Mo", "Mo", "Si", "Si", "Si", "Si", "Si", "Si", "O", "O", "O", "O", "O", "O", "O", "O", "C", "C", "C", "C", "C", "C", "C", "C", "C", "C", "C", "C", "C", "C", "C", "C", "C", "C", "C", "C", "C", "C", "C", "C", "C", "C", "C", "C", "C", "C", "C", "C", "C", "C", "C", "C", "C", "C", "C", "C", "C", "C", "C", "C", "C", "C", "C", "C", "C", "C", "C", "C", "C", "C", "C", "C", "C", "C", "C", "C", "C", "C", "C", "C", "C", "C", "C", "C", "C", "C", "C", "C", "C", "C", "C", "C", "C", "C", "C", "C", "C", "C", "C", "C", "C", "C", "C", "C", "C", "C", "C", "C", "C", "C", "C", "C", "C", "C", "C", "C", "C", "C", "C", "C", "C", "C", "C", "C", "C", "C", "C", "C", "C", "C", "C", "C", "C", "C", "C", "C", "C", "C", "C", "C", "C", "C", "C", "C", "C", "C", "C", "C", "C", "C", "C", "C", "C", "C", "C", "C", "C", "C", "C", "C", "C", "C", "C", "C", "C", "C", "C", "C", "C", "C", "C", "C", "C", "C", "C", "C", "O", "O", "O", "O", "O", "O", "O", "O", "Si", "Si", "Si", "Si", "Si", "Si", "Mo", "Mo", "Mo", "Si", "Si", "Si", "Si", "Si", "Si", "Mo", "Mo", "Mo", "Si", "Si", "Si", "Si", "Si", "Si", "Mo", "Mo", "Mo", "Si", "Si", "Si"], "cartesian_positions_angstrom": [[-3.998, -1.061, -16.236], [-6.959, 2.576, -16.235], [-2.329, 1.829, -16.236], [-4.569, 3.103, -15.237], [-6.224, 0.234, -15.241], [-2.835, 6.004, -15.226], [-2.186, 3.657, -14.554], [-6.77, 4.44, -14.552], [-3.829, 0.766, -14.534], [-4.824, 3.039, -12.779], [-6.294, 0.48, -12.782], [-2.588, 5.857, -12.722], [-6.215, 2.134, -12.032], [-2.512, 4.376, -11.951], [-0.008, -0.011, -11.953], [-5.015, -0.03, -11.921], [-5.061, 4.381, -11.915], [-3.744, 2.18, -11.922], [-1.28, 2.2, -11.919], [-2.55, 0.022, -11.914], [-2.516, 4.366, -10.536], [0.003, 0.0, -10.539], [-6.278, 2.174, -10.527], [-5.031, -0.005, -10.525], [-3.769, 2.181, -10.526], [-2.519, 0.008, -10.522], [-1.26, 2.186, -10.521], [-5.034, 4.36, -10.517], [-1.252, 5.087, -10.029], [-2.515, 2.914, -10.012], [-5.034, -1.457, -10.009], [-3.775, 0.726, -10.008], [-5.025, 2.906, -10.002], [-1.254, 0.729, -10.002], [-6.288, 0.722, -10.002], [-3.775, 5.093, -10.002], [-1.255, 5.081, -8.477], [-5.032, -1.458, -8.467], [-2.512, 2.911, -8.471], [-3.772, 5.083, -8.469], [-1.256, 0.723, -8.47], [-5.032, 2.909, -8.468], [-6.287, 0.728, -8.465], [-3.775, 0.726, -8.47], [-2.514, 5.812, -7.956], [-6.293, 3.628, -7.957], [-2.515, 1.453, -7.959], [-3.77, 3.632, -7.955], [-1.251, 3.632, -7.955], [-6.292, -0.731, -7.958], [-3.77, -0.728, -7.96], [-5.03, 1.458, -7.955], [-2.515, 5.811, -6.417], [-6.291, 3.639, -6.416], [-2.516, 1.45, -6.42], [-1.257, 3.634, -6.415], [-3.771, 3.634, -6.415], [-3.776, -0.73, -6.42], [-6.29, -0.729, -6.418], [-5.032, 1.454, -6.415], [-2.512, 4.361, -5.903], [-2.515, -0.004, -5.906], [-5.029, 4.358, -5.9], [-1.256, 2.179, -5.907], [0.001, -0.003, -5.905], [-6.292, 2.184, -5.906], [-3.771, 2.181, -5.901], [-5.032, -0.0, -5.902], [-2.512, 4.359, -4.365], [-2.516, -0.002, -4.365], [-7.554, 4.362, -4.365], [-5.033, 4.361, -4.36], [-1.26, 2.182, -4.368], [-3.776, 2.179, -4.363], [-6.294, 2.179, -4.367], [-5.034, -0.001, -4.363], [-5.035, -1.455, -3.854], [-6.294, 0.726, -3.853], [-3.77, 5.086, -3.853], [-3.775, 0.726, -3.854], [-5.034, 2.904, -3.854], [-1.255, 5.088, -3.854], [-1.258, 0.728, -3.853], [-2.519, 2.905, -3.854], [-5.036, -1.454, -2.313], [-6.294, 0.727, -2.313], [-3.777, 5.088, -2.313], [-3.777, 0.727, -2.313], [-5.036, 2.907, -2.313], [-1.259, 5.088, -2.313], [-1.259, 0.727, -2.313], [-2.518, 2.907, -2.313], [-3.777, -0.727, -1.799], [-5.036, 1.454, -1.799], [-2.518, 5.814, -1.799], [-2.518, 1.454, -1.799], [-3.777, 3.634, -1.799], [-6.294, 3.634, -1.799], [-6.294, -0.727, -1.799], [-1.259, 3.634, -1.799], [-3.777, -0.727, -0.257], [-5.036, 1.454, -0.257], [-2.518, 5.814, -0.257], [-2.518, 1.454, -0.257], [-3.777, 3.634, -0.257], [-6.294, 3.634, -0.257], [-6.294, -0.727, -0.257], [-1.259, 3.634, -0.257], [-2.518, 0.0, 0.257], [-3.777, 2.18, 0.257], [-6.294, -2.18, 0.257], [-1.259, 2.18, 0.257], [-2.518, 4.361, 0.257], [-5.036, 4.361, 0.257], [-5.036, 0.0, 0.257], [-6.294, 2.18, 0.257], [-2.518, 0.0, 1.799], [-3.777, 2.18, 1.799], [-6.294, -2.18, 1.799], [-1.259, 2.18, 1.799], [-2.518, 4.361, 1.799], [-5.036, 4.361, 1.799], [-5.036, 0.0, 1.799], [-6.294, 2.18, 1.799], [-1.259, 0.727, 2.313], [-2.518, 2.907, 2.313], [-5.036, -1.454, 2.313], [-6.294, 0.727, 2.313], [-1.259, 5.088, 2.313], [-3.777, 5.088, 2.313], [-3.777, 0.727, 2.313], [-5.036, 2.907, 2.313], [-1.259, 0.728, 3.852], [-2.516, 2.906, 3.851], [-5.031, -1.454, 3.852], [-6.293, 0.728, 3.858], [-1.259, 5.09, 3.855], [-3.776, 5.089, 3.85], [-3.775, 0.725, 3.854], [-5.038, 2.905, 3.854], [-6.291, -0.731, 4.363], [-6.294, 3.636, 4.366], [-1.261, 3.635, 4.363], [-2.519, 5.816, 4.367], [-3.776, 3.634, 4.363], [-3.773, -0.728, 4.367], [-2.519, 1.453, 4.365], [-5.032, 1.453, 4.369], [-6.291, -0.721, 5.903], [-6.298, 3.632, 5.906], [-2.517, 5.814, 5.901], [-1.256, 3.638, 5.902], [-3.776, 3.635, 5.904], [-2.514, 1.455, 5.903], [-3.77, -0.725, 5.904], [-5.034, 1.454, 5.91], [-6.297, -2.179, 6.417], [-5.03, -0.002, 6.422], [-1.255, 2.184, 6.425], [-3.773, 2.181, 6.42], [-2.514, 4.364, 6.418], [-2.513, 0.003, 6.422], [-5.037, 4.359, 6.422], [-6.297, 2.181, 6.427], [-5.029, -0.002, 7.958], [-3.771, 2.178, 7.956], [-0.002, 0.002, 7.956], [-2.514, -0.003, 7.962], [-2.522, 4.362, 7.957], [-1.254, 2.185, 7.97], [-5.034, 4.357, 7.966], [-6.296, 2.184, 7.981], [-2.512, 2.91, 8.473], [-3.779, 5.085, 8.483], [-1.27, 5.094, 8.482], [-5.033, -1.46, 8.472], [-3.766, 0.723, 8.475], [-1.258, 0.73, 8.478], [-6.287, 0.728, 8.491], [-5.032, 2.902, 8.492], [-3.794, 5.088, 9.879], [-2.484, 2.888, 9.871], [-3.739, 0.704, 9.868], [-5.0, -1.472, 9.869], [-1.261, 0.75, 9.874], [-6.279, 0.737, 9.907], [-5.035, 2.895, 9.907], [-1.329, 5.127, 9.99], [-4.959, 1.413, 10.676], [-2.722, 4.227, 10.74], [-6.278, -1.934, 10.738], [-2.456, -0.041, 12.492], [-5.357, 3.609, 12.51], [-0.773, 2.828, 12.514], [-4.709, 1.26, 13.182], [-6.355, -1.692, 13.197], [-2.976, 4.161, 13.198], [-6.879, 2.514, 14.193], [-3.958, -1.1, 14.193], [-2.29, 1.79, 14.193], [-6.058, 0.098, 15.108], [-4.378, 3.01, 15.108], [-2.697, 5.913, 15.112], [-1.943, 3.535, 16.102], [-6.556, 4.265, 16.102], [-3.618, 0.629, 16.099], [-4.117, 4.795, 17.071], [-1.18, 1.161, 17.073], [-5.796, 1.887, 17.067], [-4.97, -0.527, 18.029], [-3.292, 2.38, 18.033], [-1.614, 5.286, 18.028], [-0.855, 2.911, 19.001], [-5.475, 3.638, 19.002], [-2.537, 0.001, 19.0], [-3.032, 4.167, 19.99], [-0.096, 0.534, 19.987], [-4.711, 1.258, 19.991]]}, "structure_relaxed_in_r2scan": {"lattice_angstrom": [[-1.259, 6.541, 0.0], [-6.294, -2.18, 0.0], [-1.561, -2.986, 37.082]], "species": ["Si", "Si", "Si", "Mo", "Mo", "Mo", "Si", "Si", "Si", "Si", "Si", "Si", "O", "O", "O", "O", "O", "O", "O", "O", "C", "C", "C", "C", "C", "C", "C", "C", "C", "C", "C", "C", "C", "C", "C", "C", "C", "C", "C", "C", "C", "C", "C", "C", "C", "C", "C", "C", "C", "C", "C", "C", "C", "C", "C", "C", "C", "C", "C", "C", "C", "C", "C", "C", "C", "C", "C", "C", "C", "C", "C", "C", "C", "C", "C", "C", "C", "C", "C", "C", "C", "C", "C", "C", "C", "C", "C", "C", "C", "C", "C", "C", "C", "C", "C", "C", "C", "C", "C", "C", "C", "C", "C", "C", "C", "C", "C", "C", "C", "C", "C", "C", "C", "C", "C", "C", "C", "C", "C", "C", "C", "C", "C", "C", "C", "C", "C", "C", "C", "C", "C", "C", "C", "C", "C", "C", "C", "C", "C", "C", "C", "C", "C", "C", "C", "C", "C", "C", "C", "C", "C", "C", "C", "C", "C", "C", "C", "C", "C", "C", "C", "C", "C", "C", "C", "C", "C", "C", "C", "C", "C", "C", "C", "C", "C", "C", "C", "C", "C", "C", "O", "O", "O", "O", "O", "O", "O", "O", "Si", "Si", "Si", "Si", "Si", "Si", "Mo", "Mo", "Mo", "Si", "Si", "Si", "Si", "Si", "Si", "Mo", "Mo", "Mo", "Si", "Si", "Si", "Si", "Si", "Si", "Mo", "Mo", "Mo", "Si", "Si", "Si"], "cartesian_positions_angstrom": [[-3.984, -1.073, -16.204], [-6.953, 2.566, -16.199], [-2.316, 1.815, -16.203], [-4.592, 3.11, -15.228], [-6.245, 0.25, -15.225], [-2.851, 6.013, -15.221], [-2.225, 3.663, -14.599], [-6.798, 4.464, -14.599], [-3.833, 0.766, -14.569], [-4.832, 3.036, -12.798], [-6.302, 0.494, -12.794], [-2.616, 5.872, -12.745], [-6.222, 2.147, -12.056], [-2.526, 4.395, -11.968], [-0.034, -0.012, -11.965], [-5.027, -0.02, -11.923], [-5.066, 4.374, -11.921], [-3.756, 2.186, -11.923], [-1.284, 2.202, -11.919], [-2.561, 0.025, -11.905], [-2.515, 4.363, -10.556], [-0.006, -0.003, -10.552], [-6.281, 2.171, -10.54], [-5.03, -0.001, -10.533], [-3.775, 2.18, -10.532], [-2.522, -0.0, -10.522], [-1.262, 2.184, -10.527], [-5.038, 4.363, -10.529], [-1.252, 5.083, -10.046], [-2.52, 2.909, -10.025], [-5.039, -1.454, -10.03], [-3.772, 0.727, -10.014], [-5.035, 2.908, -10.013], [-1.26, 0.729, -10.012], [-6.292, 0.724, -10.014], [-3.775, 5.083, -10.014], [-1.254, 5.086, -8.485], [-5.04, -1.455, -8.484], [-2.515, 2.912, -8.479], [-3.776, 5.087, -8.478], [-1.256, 0.726, -8.476], [-5.039, 2.906, -8.471], [-6.293, 0.732, -8.473], [-3.778, 0.727, -8.475], [-2.516, 5.812, -7.966], [-6.297, 3.635, -7.962], [-2.516, 1.454, -7.967], [-3.774, 3.636, -7.963], [-1.257, 3.638, -7.961], [-6.294, -0.727, -7.963], [-3.778, -0.73, -7.965], [-5.035, 1.454, -7.954], [-2.517, 5.811, -6.423], [-6.296, 3.634, -6.42], [-2.519, 1.454, -6.426], [-1.256, 3.634, -6.419], [-3.777, 3.634, -6.422], [-3.778, -0.726, -6.424], [-6.294, -0.725, -6.422], [-5.035, 1.454, -6.416], [-2.516, 4.358, -5.904], [-2.518, 0.0, -5.908], [-5.036, 4.362, -5.91], [-1.261, 2.179, -5.908], [-0.002, 0.001, -5.909], [-6.293, 2.182, -5.904], [-3.776, 2.182, -5.905], [-5.036, 0.0, -5.903], [-2.518, 4.36, -4.361], [-2.519, 0.0, -4.365], [-7.554, 4.36, -4.367], [-5.036, 4.362, -4.369], [-1.257, 2.179, -4.368], [-3.776, 2.181, -4.364], [-6.294, 2.18, -4.364], [-5.037, -0.0, -4.362], [-5.036, -1.455, -3.853], [-6.296, 0.727, -3.853], [-3.779, 5.088, -3.854], [-3.778, 0.728, -3.853], [-5.036, 2.909, -3.855], [-1.257, 5.087, -3.852], [-1.26, 0.727, -3.854], [-2.515, 2.904, -3.853], [-5.036, -1.454, -2.313], [-6.294, 0.727, -2.313], [-3.777, 5.088, -2.313], [-3.777, 0.727, -2.313], [-5.036, 2.907, -2.313], [-1.259, 5.088, -2.313], [-1.259, 0.727, -2.313], [-2.518, 2.907, -2.313], [-3.777, -0.727, -1.799], [-5.036, 1.454, -1.799], [-2.518, 5.814, -1.799], [-2.518, 1.454, -1.799], [-3.777, 3.634, -1.799], [-6.294, 3.634, -1.799], [-6.294, -0.727, -1.799], [-1.259, 3.634, -1.799], [-3.777, -0.727, -0.257], [-5.036, 1.454, -0.257], [-2.518, 5.814, -0.257], [-2.518, 1.454, -0.257], [-3.777, 3.634, -0.257], [-6.294, 3.634, -0.257], [-6.294, -0.727, -0.257], [-1.259, 3.634, -0.257], [-2.518, 0.0, 0.257], [-3.777, 2.18, 0.257], [-6.294, -2.18, 0.257], [-1.259, 2.18, 0.257], [-2.518, 4.361, 0.257], [-5.036, 4.361, 0.257], [-5.036, 0.0, 0.257], [-6.294, 2.18, 0.257], [-2.518, 0.0, 1.799], [-3.777, 2.18, 1.799], [-6.294, -2.18, 1.799], [-1.259, 2.18, 1.799], [-2.518, 4.361, 1.799], [-5.036, 4.361, 1.799], [-5.036, 0.0, 1.799], [-6.294, 2.18, 1.799], [-1.259, 0.727, 2.313], [-2.518, 2.907, 2.313], [-5.036, -1.454, 2.313], [-6.294, 0.727, 2.313], [-1.259, 5.088, 2.313], [-3.777, 5.088, 2.313], [-3.777, 0.727, 2.313], [-5.036, 2.907, 2.313], [-1.263, 0.727, 3.854], [-2.516, 2.906, 3.854], [-5.036, -1.454, 3.854], [-6.295, 0.723, 3.856], [-1.26, 5.088, 3.853], [-3.776, 5.089, 3.854], [-3.778, 0.727, 3.856], [-5.036, 2.909, 3.856], [-6.295, -0.731, 4.369], [-6.296, 3.634, 4.366], [-1.257, 3.634, 4.366], [-2.517, 5.815, 4.367], [-3.773, 3.635, 4.366], [-3.778, -0.728, 4.367], [-2.52, 1.454, 4.372], [-5.038, 1.455, 4.37], [-6.294, -0.726, 5.91], [-6.294, 3.634, 5.909], [-2.519, 5.814, 5.905], [-1.258, 3.634, 5.909], [-3.776, 3.634, 5.908], [-2.518, 1.454, 5.913], [-3.774, -0.728, 5.909], [-5.037, 1.456, 5.914], [-6.296, -2.185, 6.419], [-5.034, -0.001, 6.421], [-1.256, 2.181, 6.427], [-3.776, 2.184, 6.424], [-2.514, 4.363, 6.422], [-2.516, -0.001, 6.423], [-5.034, 4.357, 6.426], [-6.299, 2.184, 6.432], [-5.031, -0.004, 7.96], [-3.771, 2.18, 7.96], [-0.001, 0.001, 7.961], [-2.515, -0.0, 7.962], [-2.517, 4.364, 7.965], [-1.253, 2.181, 7.973], [-5.034, 4.357, 7.972], [-6.298, 2.184, 7.994], [-2.511, 2.907, 8.474], [-3.78, 5.088, 8.48], [-1.267, 5.096, 8.488], [-5.031, -1.458, 8.476], [-3.767, 0.722, 8.47], [-1.259, 0.73, 8.48], [-6.286, 0.728, 8.499], [-5.031, 2.901, 8.499], [-3.796, 5.083, 9.871], [-2.491, 2.896, 9.867], [-3.736, 0.7, 9.853], [-5.011, -1.468, 9.869], [-1.264, 0.749, 9.871], [-6.258, 0.734, 9.912], [-5.025, 2.874, 9.913], [-1.334, 5.13, 10.006], [-4.937, 1.397, 10.694], [-2.721, 4.233, 10.748], [-6.285, -1.941, 10.747], [-2.448, -0.042, 12.526], [-5.316, 3.601, 12.556], [-0.743, 2.8, 12.556], [-4.69, 1.251, 13.173], [-6.332, -1.708, 13.181], [-2.948, 4.154, 13.182], [-6.882, 2.517, 14.154], [-3.965, -1.093, 14.159], [-2.297, 1.795, 14.16], [-6.053, 0.104, 15.086], [-4.379, 3.003, 15.086], [-2.692, 5.913, 15.07], [-1.937, 3.536, 16.066], [-6.552, 4.266, 16.065], [-3.615, 0.63, 16.068], [-4.125, 4.803, 17.041], [-1.189, 1.166, 17.046], [-5.806, 1.894, 17.041], [-4.973, -0.527, 18.001], [-3.292, 2.382, 18.001], [-1.614, 5.291, 17.996], [-0.866, 2.921, 18.975], [-5.482, 3.646, 18.972], [-2.545, 0.01, 18.975], [-3.045, 4.173, 19.956], [-0.113, 0.543, 19.971], [-4.72, 1.272, 19.955]]}}, {"contact_face": "(001)", "contact_strains_percent": [0.1, -3.7], "area_angstrom2": 49.4, "formula": "C180Mo15O18Si38", "electron_barrier_eV": 1.79, "hole_barrier_eV": 3.5, "interface_energy_J_per_m2": -3.64, "rough_electron_barriers_at_the_semiconductors_upper_and_lower_faces_from_the_field_in_its_middle_eV": [1.59, 1.99], "k_mesh": [6, 2, 1], "largest_force_eV_per_angstrom": 0.205, "relaxation_settled": true, "thickest_mixed_layer_angstrom": 0.0, "contact_atoms": 53, "contact_atoms_over_3.6_angstrom_from_the_semiconductors": 45, "structure_from_the_learned_potential": {"lattice_angstrom": [[0.0, 4.361, 0.0], [-11.33, -2.18, 0.0], [-2.867, 0.621, 38.511]], "species": ["Mo", "Mo", "Mo", "Mo", "Mo", "Si", "Si", "Si", "Si", "Si", "Si", "Si", "Si", "Si", "O", "O", "O", "O", "O", "O", "O", "O", "O", "C", "C", "C", "C", "C", "C", "C", "C", "C", "C", "C", "C", "C", "C", "C", "C", "C", "C", "C", "C", "C", "C", "C", "C", "C", "C", "C", "C", "C", "C", "C", "C", "C", "C", "C", "C", "C", "C", "C", "C", "C", "C", "C", "C", "C", "C", "C", "C", "C", "C", "C", "C", "C", "C", "C", "C", "C", "C", "C", "C", "C", "C", "C", "C", "C", "C", "C", "C", "C", "C", "C", "C", "C", "C", "C", "C", "C", "C", "C", "C", "C", "C", "C", "C", "C", "C", "C", "C", "C", "C", "C", "C", "C", "C", "C", "C", "C", "C", "C", "C", "C", "C", "C", "C", "C", "C", "C", "C", "C", "C", "C", "C", "C", "C", "C", "C", "C", "C", "C", "C", "C", "C", "C", "C", "C", "C", "C", "C", "C", "C", "C", "C", "C", "C", "C", "C", "C", "C", "C", "C", "C", "C", "C", "C", "C", "C", "C", "C", "C", "C", "C", "C", "C", "C", "C", "C", "C", "C", "C", "C", "C", "C", "C", "C", "C", "C", "C", "C", "C", "C", "C", "C", "C", "C", "C", "C", "C", "C", "C", "C", "O", "O", "O", "O", "O", "O", "O", "O", "O", "Si", "Si", "Si", "Si", "Si", "Si", "Si", "Si", "Si", "Mo", "Mo", "Mo", "Mo", "Mo", "Si", "Si", "Si", "Si", "Si", "Si", "Si", "Si", "Si", "Si", "Mo", "Mo", "Mo", "Mo", "Mo", "Si", "Si", "Si", "Si", "Si", "Si", "Si", "Si", "Si", "Si"], "cartesian_positions_angstrom": [[-0.274, 1.923, -14.415], [-9.36, 1.925, -14.34], [-2.539, -0.251, -14.305], [-7.099, -0.28, -14.305], [-4.81, 1.934, -14.293], [-0.283, 4.11, -13.067], [-9.414, -0.245, -13.02], [-7.107, 1.886, -13.011], [-4.827, -0.234, -12.997], [-2.431, 1.929, -12.968], [-10.013, -0.121, -10.787], [-7.465, 1.606, -10.768], [-1.633, 2.029, -10.765], [-4.859, -0.103, -10.7], [-0.01, 2.838, -10.029], [-8.763, 0.737, -9.947], [-6.282, 0.712, -9.933], [-1.268, 0.706, -9.905], [-10.041, -1.482, -9.909], [-3.774, 0.764, -9.885], [-5.074, 2.884, -9.881], [-7.55, -1.425, -9.872], [-2.57, 2.961, -9.866], [-1.268, 0.728, -8.491], [-10.075, -1.453, -8.491], [-0.004, 2.889, -8.482], [-3.782, 0.728, -8.464], [-5.038, 2.904, -8.462], [-2.53, 2.911, -8.465], [-7.554, -1.458, -8.459], [-8.807, 0.721, -8.44], [-6.286, 0.715, -8.427], [-10.075, 1.453, -7.997], [-1.262, 3.633, -7.987], [-11.336, -0.736, -7.976], [-2.524, 1.452, -7.963], [-5.033, 1.454, -7.954], [-8.816, -0.739, -7.96], [-7.55, 1.451, -7.954], [-6.295, -0.74, -7.944], [-3.782, -0.726, -7.952], [-10.077, 1.453, -6.43], [0.003, 1.45, -6.427], [-1.26, 3.623, -6.432], [-2.523, 1.452, -6.422], [-8.811, -0.729, -6.417], [-3.773, -0.73, -6.416], [-5.04, 1.45, -6.409], [-7.549, 1.448, -6.408], [-6.295, -0.724, -6.404], [-8.813, 2.176, -5.913], [-11.34, 2.173, -5.918], [-10.07, 0.001, -5.913], [-2.516, -0.002, -5.911], [-1.259, 2.173, -5.912], [-3.78, 2.18, -5.9], [-6.293, 2.182, -5.899], [-5.031, -0.006, -5.898], [-7.556, -0.003, -5.899], [-8.813, 2.178, -4.366], [-11.33, 2.179, -4.37], [-2.521, -0.001, -4.368], [-10.068, -0.0, -4.368], [-3.778, 2.178, -4.361], [-1.26, 2.179, -4.37], [-5.034, 0.0, -4.361], [-7.553, 0.0, -4.362], [-6.295, 2.178, -4.362], [-5.037, 2.906, -3.853], [-2.518, 2.905, -3.854], [-3.778, 0.728, -3.85], [0.001, 2.903, -3.856], [-1.261, 0.724, -3.856], [-8.811, 0.726, -3.852], [-10.072, -1.455, -3.856], [-6.293, 0.726, -3.85], [-7.552, -1.454, -3.853], [-5.036, 2.907, -2.313], [-2.518, 2.907, -2.313], [-3.777, 0.727, -2.313], [0.0, 2.907, -2.313], [-1.259, 0.727, -2.313], [-8.812, 0.727, -2.313], [-10.071, -1.454, -2.313], [-6.294, 0.727, -2.313], [-7.553, -1.454, -2.313], [-3.777, -0.727, -1.799], [-1.259, 3.634, -1.799], [-2.518, 1.454, -1.799], [-10.071, 1.454, -1.799], [0.0, 1.454, -1.799], [-7.553, 1.454, -1.799], [-8.812, -0.727, -1.799], [-5.036, 1.454, -1.799], [-6.294, -0.727, -1.799], [-3.777, -0.727, -0.257], [-1.259, 3.634, -0.257], [-2.518, 1.454, -0.257], [-10.071, 1.454, -0.257], [0.0, 1.454, -0.257], [-7.553, 1.454, -0.257], [-8.812, -0.727, -0.257], [-5.036, 1.454, -0.257], [-6.294, -0.727, -0.257], [-2.518, 0.0, 0.257], [0.0, 4.361, 0.257], [-1.259, 2.18, 0.257], [-8.812, 2.18, 0.257], [-10.071, 0.0, 0.257], [-6.294, 2.18, 0.257], [-7.553, 0.0, 0.257], [-3.777, 2.18, 0.257], [-5.036, 0.0, 0.257], [-2.518, 0.0, 1.799], [0.0, 4.361, 1.799], [-1.259, 2.18, 1.799], [-8.812, 2.18, 1.799], [-10.071, 0.0, 1.799], [-6.294, 2.18, 1.799], [-7.553, 0.0, 1.799], [-3.777, 2.18, 1.799], [-5.036, 0.0, 1.799], [-1.259, 0.727, 2.313], [-10.071, -1.454, 2.313], [0.0, 2.907, 2.313], [-7.553, -1.454, 2.313], [-8.812, 0.727, 2.313], [-5.036, 2.907, 2.313], [-6.294, 0.727, 2.313], [-2.518, 2.907, 2.313], [-3.777, 0.727, 2.313], [-1.255, 0.721, 3.854], [-10.062, -1.45, 3.854], [0.006, 2.906, 3.852], [-7.54, -1.45, 3.854], [-8.808, 0.731, 3.854], [-5.024, 2.905, 3.852], [-6.29, 0.728, 3.855], [-2.513, 2.902, 3.857], [-3.769, 0.724, 3.855], [-2.513, 1.448, 4.368], [-3.77, -0.729, 4.371], [-7.55, 1.458, 4.365], [-8.804, -0.724, 4.366], [-6.28, -0.726, 4.37], [-10.071, 1.456, 4.364], [-5.029, 1.452, 4.366], [-1.256, 3.628, 4.364], [-0.0, 1.452, 4.361], [-7.546, 1.455, 5.904], [-2.499, 1.445, 5.909], [-10.069, 1.45, 5.904], [-8.805, -0.718, 5.904], [-5.021, 1.453, 5.908], [-3.759, 3.628, 5.911], [-6.275, -0.73, 5.912], [-11.336, -0.733, 5.9], [-1.252, 3.631, 5.904], [-3.759, 2.174, 6.413], [-5.014, -0.001, 6.419], [-6.284, 2.176, 6.418], [-10.08, -0.006, 6.407], [-8.812, 2.184, 6.404], [-11.329, -2.183, 6.418], [-7.539, -0.002, 6.408], [-1.255, 2.183, 6.422], [-2.508, -0.005, 6.422], [-3.756, 2.176, 7.96], [-5.022, -0.001, 7.965], [-6.282, 2.177, 7.957], [-10.07, -0.007, 7.947], [0.01, 4.363, 7.96], [-8.807, 2.177, 7.946], [-7.538, -0.0, 7.945], [-2.496, -0.008, 7.969], [-1.247, 2.184, 7.961], [-5.022, 2.902, 8.469], [-10.062, -1.454, 8.463], [-8.811, 0.718, 8.455], [-7.549, 2.905, 8.456], [-6.282, 0.724, 8.467], [-3.756, 0.722, 8.482], [-11.322, 0.728, 8.468], [-1.245, 0.732, 8.477], [-2.508, 2.903, 8.487], [-5.011, 2.902, 10.02], [-10.072, -1.461, 10.002], [-8.813, 0.733, 9.998], [-3.754, 0.721, 10.045], [-2.51, 2.907, 10.035], [-6.281, 0.727, 10.004], [-7.55, 2.896, 10.005], [-1.25, 0.732, 10.026], [-11.319, 0.728, 10.007], [-6.29, -0.732, 10.479], [-8.815, -0.726, 10.466], [-11.316, -0.721, 10.496], [-3.771, -0.733, 10.564], [-5.024, 1.447, 10.527], [-2.501, 1.459, 10.567], [-7.549, 1.442, 10.503], [-10.075, 1.458, 10.501], [-1.247, 3.637, 10.519], [-3.787, -0.695, 11.991], [-5.043, 1.45, 11.942], [-2.467, 1.443, 11.994], [-6.289, -0.745, 11.986], [-7.569, 1.467, 11.917], [-10.046, 1.436, 11.924], [-1.2, 3.668, 11.936], [-11.284, -0.709, 11.996], [-8.799, -0.738, 11.98], [-4.911, 2.822, 12.78], [-1.329, 2.281, 12.791], [-10.076, -1.597, 12.821], [-7.519, 0.133, 12.81], [-12.223, 0.313, 15.06], [-3.142, 0.357, 15.133], [-9.939, 2.563, 15.109], [-7.666, 0.339, 15.106], [-5.36, 2.584, 15.08], [-12.201, -1.841, 16.389], [-3.132, 2.54, 16.426], [-9.934, 0.371, 16.381], [-7.661, 2.53, 16.376], [-5.405, 0.38, 16.392], [-12.196, 0.343, 17.668], [-9.938, 2.546, 17.671], [-5.406, 2.554, 17.668], [-3.14, 0.358, 17.654], [-7.668, 0.353, 17.676], [-3.145, 2.539, 18.977], [-12.216, -1.827, 18.974], [-7.681, 2.544, 18.982], [-5.407, 0.369, 18.981], [-9.948, 0.364, 18.983], [-5.422, 2.547, 20.275], [-3.15, 0.36, 20.267], [-9.944, 2.542, 20.283], [-7.682, 0.365, 20.284], [-12.206, 0.358, 20.276], [-3.154, 2.541, 21.563], [-12.218, -1.82, 21.579], [-7.678, 2.546, 21.595], [-5.413, 0.366, 21.588], [-9.942, 0.356, 21.59], [-5.429, 2.549, 22.906], [-3.154, 0.362, 22.891], [-9.946, 2.527, 22.906], [-7.684, 0.369, 22.915], [-12.206, 0.362, 22.882]]}, "structure_relaxed_in_r2scan": {"lattice_angstrom": [[0.0, 4.361, 0.0], [-11.33, -2.18, 0.0], [-2.976, 0.737, 38.466]], "species": ["Mo", "Mo", "Mo", "Mo", "Mo", "Si", "Si", "Si", "Si", "Si", "Si", "Si", "Si", "Si", "O", "O", "O", "O", "O", "O", "O", "O", "O", "C", "C", "C", "C", "C", "C", "C", "C", "C", "C", "C", "C", "C", "C", "C", "C", "C", "C", "C", "C", "C", "C", "C", "C", "C", "C", "C", "C", "C", "C", "C", "C", "C", "C", "C", "C", "C", "C", "C", "C", "C", "C", "C", "C", "C", "C", "C", "C", "C", "C", "C", "C", "C", "C", "C", "C", "C", "C", "C", "C", "C", "C", "C", "C", "C", "C", "C", "C", "C", "C", "C", "C", "C", "C", "C", "C", "C", "C", "C", "C", "C", "C", "C", "C", "C", "C", "C", "C", "C", "C", "C", "C", "C", "C", "C", "C", "C", "C", "C", "C", "C", "C", "C", "C", "C", "C", "C", "C", "C", "C", "C", "C", "C", "C", "C", "C", "C", "C", "C", "C", "C", "C", "C", "C", "C", "C", "C", "C", "C", "C", "C", "C", "C", "C", "C", "C", "C", "C", "C", "C", "C", "C", "C", "C", "C", "C", "C", "C", "C", "C", "C", "C", "C", "C", "C", "C", "C", "C", "C", "C", "C", "C", "C", "C", "C", "C", "C", "C", "C", "C", "C", "C", "C", "C", "C", "C", "C", "C", "C", "C", "O", "O", "O", "O", "O", "O", "O", "O", "O", "Si", "Si", "Si", "Si", "Si", "Si", "Si", "Si", "Si", "Mo", "Mo", "Mo", "Mo", "Mo", "Si", "Si", "Si", "Si", "Si", "Si", "Si", "Si", "Si", "Si", "Mo", "Mo", "Mo", "Mo", "Mo", "Si", "Si", "Si", "Si", "Si", "Si", "Si", "Si", "Si", "Si"], "cartesian_positions_angstrom": [[-0.154, 1.779, -14.346], [-9.246, 1.811, -14.248], [-2.413, -0.358, -14.206], [-6.949, -0.375, -14.28], [-4.691, 1.828, -14.285], [-0.155, 3.924, -13.033], [-9.123, -0.356, -12.985], [-6.973, 1.798, -12.995], [-4.732, -0.339, -12.98], [-2.458, 1.826, -12.95], [-10.165, -0.15, -10.906], [-7.548, 1.564, -10.812], [-1.484, 2.059, -10.823], [-4.884, -0.111, -10.725], [-0.009, 2.878, -9.911], [-8.81, 0.722, -9.949], [-6.304, 0.698, -9.932], [-1.266, 0.715, -9.881], [-10.05, -1.445, -9.882], [-3.798, 0.736, -9.867], [-5.062, 2.886, -9.856], [-7.551, -1.464, -9.872], [-2.527, 2.917, -9.88], [-1.264, 0.731, -8.498], [-10.074, -1.439, -8.496], [-0.0, 2.911, -8.465], [-3.781, 0.72, -8.476], [-5.036, 2.905, -8.469], [-2.513, 2.902, -8.495], [-7.555, -1.458, -8.482], [-8.817, 0.73, -8.476], [-6.295, 0.722, -8.457], [-10.073, 1.463, -7.982], [-1.26, 3.638, -7.976], [-11.333, -0.72, -7.964], [-2.521, 1.45, -7.968], [-5.037, 1.452, -7.961], [-8.811, -0.723, -7.97], [-7.558, 1.452, -7.97], [-6.298, -0.73, -7.958], [-3.771, -0.735, -7.96], [-10.069, 1.457, -6.428], [-0.004, 1.454, -6.426], [-1.259, 3.638, -6.431], [-2.519, 1.452, -6.429], [-8.816, -0.722, -6.425], [-3.772, -0.73, -6.421], [-5.037, 1.45, -6.418], [-7.555, 1.45, -6.423], [-6.3, -0.726, -6.418], [-8.812, 2.183, -5.913], [-11.331, 2.181, -5.914], [-10.076, 0.002, -5.912], [-2.516, 0.001, -5.909], [-1.262, 2.184, -5.913], [-3.776, 2.178, -5.907], [-6.296, 2.179, -5.91], [-5.036, -0.004, -5.908], [-7.558, 0.001, -5.906], [-8.812, 2.179, -4.369], [-11.329, 2.181, -4.372], [-2.517, 0.002, -4.368], [-10.075, -0.003, -4.37], [-3.778, 2.183, -4.367], [-1.26, 2.181, -4.371], [-5.036, 0.001, -4.368], [-7.557, -0.0, -4.366], [-6.296, 2.181, -4.368], [-5.038, 2.909, -3.854], [-2.518, 2.91, -3.855], [-3.777, 0.729, -3.854], [-0.002, 2.909, -3.856], [-1.258, 0.728, -3.855], [-8.817, 0.725, -3.854], [-10.07, -1.456, -3.854], [-6.296, 0.727, -3.854], [-7.555, -1.454, -3.853], [-5.036, 2.907, -2.313], [-2.518, 2.907, -2.313], [-3.777, 0.727, -2.313], [0.0, 2.907, -2.313], [-1.259, 0.727, -2.313], [-8.812, 0.727, -2.313], [-10.071, -1.454, -2.313], [-6.294, 0.727, -2.313], [-7.553, -1.454, -2.313], [-3.777, -0.727, -1.799], [-1.259, 3.634, -1.799], [-2.518, 1.454, -1.799], [-10.071, 1.454, -1.799], [0.0, 1.454, -1.799], [-7.553, 1.454, -1.799], [-8.812, -0.727, -1.799], [-5.036, 1.454, -1.799], [-6.294, -0.727, -1.799], [-3.777, -0.727, -0.257], [-1.259, 3.634, -0.257], [-2.518, 1.454, -0.257], [-10.071, 1.454, -0.257], [0.0, 1.454, -0.257], [-7.553, 1.454, -0.257], [-8.812, -0.727, -0.257], [-5.036, 1.454, -0.257], [-6.294, -0.727, -0.257], [-2.518, 0.0, 0.257], [0.0, 4.361, 0.257], [-1.259, 2.18, 0.257], [-8.812, 2.18, 0.257], [-10.071, 0.0, 0.257], [-6.294, 2.18, 0.257], [-7.553, 0.0, 0.257], [-3.777, 2.18, 0.257], [-5.036, 0.0, 0.257], [-2.518, 0.0, 1.799], [0.0, 4.361, 1.799], [-1.259, 2.18, 1.799], [-8.812, 2.18, 1.799], [-10.071, 0.0, 1.799], [-6.294, 2.18, 1.799], [-7.553, 0.0, 1.799], [-3.777, 2.18, 1.799], [-5.036, 0.0, 1.799], [-1.259, 0.727, 2.313], [-10.071, -1.454, 2.313], [0.0, 2.907, 2.313], [-7.553, -1.454, 2.313], [-8.812, 0.727, 2.313], [-5.036, 2.907, 2.313], [-6.294, 0.727, 2.313], [-2.518, 2.907, 2.313], [-3.777, 0.727, 2.313], [-1.258, 0.73, 3.854], [-10.072, -1.453, 3.854], [-0.003, 2.91, 3.854], [-7.554, -1.458, 3.854], [-8.812, 0.726, 3.853], [-5.035, 2.904, 3.854], [-6.295, 0.722, 3.854], [-2.518, 2.912, 3.854], [-3.774, 0.728, 3.856], [-2.517, 1.458, 4.368], [-3.778, -0.726, 4.369], [-7.552, 1.45, 4.37], [-8.812, -0.728, 4.367], [-6.295, -0.732, 4.368], [-10.071, 1.453, 4.365], [-5.036, 1.45, 4.367], [-1.261, 3.638, 4.371], [0.0, 1.457, 4.369], [-7.552, 1.454, 5.911], [-2.521, 1.452, 5.911], [-10.071, 1.454, 5.905], [-8.811, -0.726, 5.908], [-5.036, 1.453, 5.909], [-3.779, 3.636, 5.912], [-6.296, -0.726, 5.91], [-11.331, -0.727, 5.91], [-1.259, 3.632, 5.913], [-3.779, 2.182, 6.425], [-5.037, 0.001, 6.427], [-6.293, 2.181, 6.425], [-10.071, 0.001, 6.419], [-8.812, 2.181, 6.421], [-11.329, -2.181, 6.424], [-7.554, 0.001, 6.426], [-1.262, 2.178, 6.426], [-2.518, -0.001, 6.426], [-3.78, 2.182, 7.969], [-5.033, 0.0, 7.969], [-6.294, 2.179, 7.967], [-10.074, 0.001, 7.957], [0.0, 4.362, 7.966], [-8.808, 2.182, 7.962], [-7.554, 0.006, 7.966], [-2.52, -0.004, 7.97], [-1.262, 2.175, 7.968], [-5.039, 2.91, 8.484], [-10.069, -1.45, 8.471], [-8.818, 0.727, 8.473], [-7.551, 2.911, 8.476], [-6.29, 0.725, 8.481], [-3.773, 0.729, 8.489], [-11.333, 0.725, 8.474], [-1.26, 0.722, 8.486], [-2.521, 2.904, 8.488], [-5.035, 2.907, 10.024], [-10.073, -1.448, 10.016], [-8.817, 0.727, 10.013], [-3.772, 0.729, 10.04], [-2.522, 2.909, 10.03], [-6.29, 0.723, 10.022], [-7.554, 2.901, 10.026], [-1.258, 0.727, 10.033], [-11.331, 0.731, 10.015], [-6.297, -0.73, 10.52], [-8.812, -0.727, 10.508], [-11.329, -0.721, 10.52], [-3.784, -0.724, 10.56], [-5.032, 1.456, 10.549], [-2.512, 1.458, 10.563], [-7.553, 1.441, 10.53], [-10.074, 1.463, 10.528], [-1.263, 3.632, 10.545], [-3.802, -0.725, 11.957], [-5.065, 1.447, 11.935], [-2.498, 1.452, 11.959], [-6.304, -0.74, 11.993], [-7.564, 1.444, 11.917], [-10.061, 1.463, 11.916], [-1.239, 3.643, 11.93], [-11.315, -0.712, 11.992], [-8.814, -0.726, 11.988], [-4.898, 2.799, 12.848], [-1.394, 2.289, 12.846], [-10.095, -1.58, 12.879], [-7.529, 0.123, 12.877], [-12.162, 0.322, 15.063], [-3.132, 0.363, 15.09], [-9.92, 2.558, 15.105], [-7.672, 0.352, 15.103], [-5.434, 2.587, 15.069], [-12.176, -1.833, 16.349], [-3.132, 2.543, 16.317], [-9.919, 0.368, 16.366], [-7.673, 2.542, 16.363], [-5.417, 0.381, 16.353], [-12.197, 0.35, 17.642], [-9.933, 2.546, 17.662], [-5.395, 2.558, 17.646], [-3.134, 0.362, 17.619], [-7.66, 0.364, 17.663], [-3.131, 2.542, 18.943], [-12.197, -1.822, 18.955], [-7.665, 2.546, 18.968], [-5.399, 0.37, 18.958], [-9.925, 0.365, 18.966], [-5.397, 2.547, 20.276], [-3.134, 0.36, 20.262], [-9.93, 2.545, 20.279], [-7.659, 0.368, 20.278], [-12.197, 0.36, 20.268], [-3.136, 2.535, 21.58], [-12.194, -1.818, 21.578], [-7.664, 2.552, 21.592], [-5.4, 0.368, 21.586], [-9.927, 0.364, 21.584], [-5.393, 2.553, 22.917], [-3.141, 0.337, 22.886], [-9.932, 2.542, 22.9], [-7.653, 0.378, 22.906], [-12.215, 0.367, 22.898]]}}], "notes_on_the_results": {"notes": ["the search could add or remove atoms at the chemical potentials given, as if from a reservoir, and the interface energy includes what that gained; had the two crystals been their only source, with pure elements left over, the same cells would give −3.89 J/m², or less if those elements reacted in turn"]}, "run_times": ["structure search with the learned potential PET-MAD, 5 runs (138 to 251 atoms): 1,051 to 2,607 s each on 16 vCPUs (AMD EPYC).", "r²SCAN relaxation in our DFT code, 4 runs (138 to 251 atoms): 195 to 815 s each on 16 vCPUs (AMD EPYC, Intel Xeon).", "r²SCAN single point in our DFT code, 4 runs (138 to 251 atoms): 207 to 628 s each on 16 vCPUs (AMD EPYC)."]}